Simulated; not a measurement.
{"formula": "Ba4GdCo3O12", "space_group": "Cm", "property": "magnetic ground state among collinear orders", "method": {"name": "r²SCAN+U (U = 2.3 eV on Co)", "program": "dft", "known_error": "On oxides and halides with a U in our tests, it told rightly whether a magnet has a net moment or is an antiferromagnet in 158 of 184, missed measured ordered moments by 0.3 μB on average, and gave an order to 10 of 11 that really have none. Its competing phases and elements may have used any of our builds. Put on one zero, their energies agreed within 0.13 meV per atom in nine of ten, but about one magnetic run in fifty ended in another state."}, "notes": ["The moments are spins alone, and a site's is that within a sphere whose radius is about 0.4 of its atom's shortest bond.", "A label such as Co2 counts that element's sites, in the structure's order.", "In our tests on oxides, the gap in r²SCAN with a U missed measured ones by 0.5 eV on average, and was about as often too wide as too narrow.", "With a U, an order of the d orbitals can distort a crystal far more than it really does."], "caution": "Some of these results are doubtful; see the notes after them.", "structure": {"cell": {"a": 9.995, "b": 5.773, "c": 10.057, "beta": 109.35}, "sites": [["Ba", "2a", 0, 0, 0], ["Ba", "2a", 0.1491, 0, 0.4536], ["Ba", "2a", 0.4105, 0, 0.2325], ["Ba", "2a", 0.5666, 0, 0.7053], ["Gd", "2a", 0.2811, 0, 0.8492], ["Co", "2a", 0.6956, 0, 0.0852], ["Co", "2a", 0.7801, 0, 0.3443], ["Co", "2a", 0.8647, 0, 0.6063], ["O", "2a", 0.0524, 0, 0.7099], ["O", "2a", 0.5058, 0, 0.9818], ["O", "2a", 0.677, 0, 0.4741], ["O", "2a", 0.8859, 0, 0.2194], ["O", "4b", 0.1681, 0.2827, 0.2217], ["O", "4b", 0.2371, 0.2701, 0.9796], ["O", "4b", 0.3252, 0.2663, 0.7038], ["O", "4b", 0.3935, 0.2859, 0.4708]], "relaxed_in": "r²SCAN+U (U = 2.3 eV on Co)", "starting_structure": "a guess, made by putting other elements into another crystal's structure, and relaxing or resizing it with learned potentials"}, "values": {"magnetic_order": "ferrimagnetic", "kind_of_order_is_decided_in_this_method": false, "net_moment_μB_per_formula_unit": 7.0, "magnetisation_T": 0.3, "site_moments_μB": {"Gd": 6.76, "Co2": 0.93, "Co1": 1.01, "Co3": -1.52, "O8": 0.04, "O4": -0.07, "O3": -0.04, "O7": -0.12, "O1": -0.05}, "list_of_orders": [{"order": "Co opposed to Gd (spins opposed in none of the Co–Co pairs at 2.47 Å, none at 5.64 Å, none at 6.26 Å and all of the Co–Gd pairs at 4.03 Å)", "energy_meV_per_magnetic_atom": -4.2}, {"order": "parallel spins", "energy_meV_per_magnetic_atom": 0}, {"order": "spins opposed in none of the Co–Co pairs at 2.47 Å, 2/3 at 5.64 Å, 3/4 at 6.26 Å and 2/3 of the Co–Gd pairs at 4.03 Å", "energy_meV_per_magnetic_atom": 0.2}, {"order": "spins opposed in all of the Co–Co pairs at 2.47 Å, none at 5.64 Å, all at 6.26 Å and all of the Co–Gd pairs at 4.03 Å", "energy_meV_per_magnetic_atom": 10.0}, {"order": "the ground state's order (spins opposed in half of the Co–Co pairs at 2.47 Å, all at 5.64 Å, half at 6.26 Å and half of the Co–Gd pairs at 4.03 Å)", "energy_meV_per_magnetic_atom": 10.4}]}, "ground_state": {"method": "r²SCAN+U", "program": "dft", "energy_above_hull_meV_per_atom": 21}, "notes_on_the_results": {"notes": ["By their coarse meshes of k-points, the list's energies can be several meV off.", "The crystal's structure is within 0.1 Å of space group R3m.", "The crystal's relaxation began in space group R-3m with 20 atoms in the primitive cell, and didn't keep that symmetry.", "The magnetic order is undecided, since the order that was lowest in rougher runs has no final run on this structure. The values are for the lowest that has one. Co spins are parallel out to 2.46 Å, and opposed in all of the Co2–Co3 pairs at 2.49 Å.", "This is the lowest state found from 21 collinear starts. The list's distances and energies, per Gd or Co atom, are from rougher runs with fewer k-points, on the structure to which parallel spins first relaxed. With the two compared states relaxed and with the full k-points, this state lies 3.8 meV per Gd or Co atom below parallel spins. The order that is lowest in the list ends 17.2 meV per Gd or Co atom above this one. It seems to lack the change of structure that this one has. So that difference may be no coupling of the spins, and the pattern of the opposed spins is in doubt. The list leaves out further states, from +2.0 up.", "This order ends lower than in the list, after a relaxation that shifts atoms by up to 0.08 Å.", "Parallel spins gain 17.8 meV per Gd or Co atom by a distortion that changes the crystal's symmetry, to which an opposed order led, and the comparison allows for that.", "The electrons with a U may settle in several states, and this is the lowest that a search found in this cell. The orbitals with a U have less symmetry than the starting structure, and the atoms were free to follow. A run that starts from free atoms' orbitals, with high parallel spins, ends instead in a metal. That lies 4 meV per atom above the lowest state that a search of the orbitals finds, with both on a starting guess that a learned potential had relaxed and DFT hadn't."]}}